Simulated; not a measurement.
{"formula": "LaMg3As3", "space_group": "P6_3/mmc", "property": "phonon spectrum", "method": {"name": "harmonic phonons by finite displacements in r²SCAN+rVV10", "program": "Our DFT code for the forces and phonopy 4.13 for the interpolation, with our own scripts for the force constants and sums", "known_error": "In our tests of r²SCAN, 11 of 136 crystals with a measured structure had an imaginary mode, and in 7 crystals whose lowest mode was at 20i to 73i cm⁻¹, VASP's lay within 9 cm⁻¹ of it."}, "notes": ["The force constants are from frozen waves at 4 distinct wavevectors, on a superlattice that is at least 8 Å across.", "The LO–TO splitting is from Born charges and ε∞ found by perturbation theory in our DFT code with r²SCAN.", "The optical frequencies at Γ are without the shift of the longitudinal modes.", "The zone's boundary is listed only where a wave doubles the cell.", "The dispersion's lines are in the reciprocal axes of the conventional cell, and run from Γ up to the wave that doubles the primitive cell. A point with * is interpolated, which is least sure for the lowest branches, and can make a real mode imaginary. At ζ = 0 the longitudinal modes have their shift for that direction. On a superlattice under 10 Å across, a low mode with * can be off by half or more, as one was in our test of HfVGe. A mode with * that lies below the lowest calculated one may be the interpolation's own error.", "A negative frequency is an imaginary one."], "caution": "Some of these results are doubtful; see the notes after them.", "structure": {"cell": {"a": 4.36, "c": 21.48}, "sites": [["La", "2a", 0, 0, 0], ["Mg", "2c", "1/3", "2/3", 0.25], ["Mg", "4f", "1/3", "2/3", 0.6314], ["As", "2d", "1/3", "2/3", 0.75], ["As", "4f", "1/3", "2/3", 0.083]], "relaxed_in": "r²SCAN+rVV10", "starting_structure": "a calculated one, made by putting other elements into a structure from the Materials Project or the Crystallography Open Database and relaxing it with the learned potential PET-OMat"}, "values": {"has_imaginary_modes": true, "most_imaginary_frequency_cm-1": -43, "most_imaginary_at": "Γ", "highest_frequency_cm-1": 359, "optical_frequencies_at_gamma_cm-1": [-43, 33, 33, 42, 42, 50, 50, 63, 66, 95, 95, 100, 100, 101, 112, 112, 114, 114, 142, 143, 169, 170, 183, 216, 216, 219, 219, 220, 220, 223, 223, 316, 318, 326, 345, 345, 345, 345, 358], "highest_longitudinal_frequency_at_gamma_cm-1": 359, "frequencies_at_zone_boundary_cm-1": {"M": [-41, -30, 56, 57, 77, 84, 89, 89, 96, 101, 112, 116, 117, 119, 120, 122, 125, 144, 150, 155, 165, 175, 178, 183, 183, 185, 208, 208, 212, 212, 216, 228, 231, 245, 276, 277, 312, 313, 341, 341, 350, 351], "L": [-36, -36, 56, 56, 81, 81, 89, 89, 99, 99, 115, 115, 116, 116, 120, 120, 136, 136, 154, 154, 169, 169, 183, 183, 183, 183, 208, 208, 212, 212, 220, 220, 240, 240, 276, 276, 312, 312, 341, 341, 350, 350], "A": [20, 20, 20, 20, 38, 38, 48, 48, 48, 48, 69, 69, 97, 97, 97, 97, 114, 114, 114, 114, 120, 120, 162, 162, 185, 185, 217, 217, 217, 217, 222, 222, 222, 222, 317, 317, 345, 345, 345, 345, 358, 358]}, "dispersion_cm-1": {"(ζ, 0, 0)": {"ζ = 0": [-43, 0, 0, 0, 33, 33, 42, 42, 50, 50, 63, 66, 95, 95, 100, 100, 101, 113, 114, 114, 125, 142, 143, 169, 170, 183, 216, 219, 219, 220, 220, 223, 223, 254, 316, 318, 326, 345, 345, 345, 356, 358], "ζ = 5/24*": [-53, -40, 44, 48, 54, 64, 66, 67, 73, 89, 102, 105, 109, 111, 112, 113, 113, 118, 126, 132, 137, 144, 148, 152, 155, 161, 213, 216, 217, 220, 230, 235, 245, 249, 291, 295, 320, 330, 344, 344, 358, 358], "ζ = 1/4*": [-52, -42, 48, 50, 63, 67, 73, 73, 77, 98, 104, 108, 111, 114, 114, 122, 126, 127, 134, 137, 142, 147, 148, 151, 155, 159, 212, 215, 216, 218, 229, 236, 246, 248, 287, 290, 318, 325, 343, 343, 357, 358], "ζ = 1/2": [-41, -30, 56, 57, 77, 84, 89, 89, 96, 101, 112, 116, 117, 119, 120, 122, 125, 144, 150, 155, 165, 175, 178, 183, 183, 185, 208, 208, 212, 212, 216, 228, 231, 245, 276, 277, 312, 313, 341, 341, 350, 351]}, "(ζ, ζ, 0)": {"ζ = 0": [-43, 0, 0, 0, 33, 33, 42, 42, 50, 50, 63, 66, 95, 95, 100, 100, 101, 113, 114, 114, 125, 142, 143, 169, 170, 183, 216, 219, 219, 220, 220, 223, 223, 254, 316, 318, 326, 345, 345, 345, 356, 358], "ζ = 1/8*": [-53, -40, 49, 53, 56, 64, 68, 69, 73, 90, 104, 108, 111, 112, 112, 113, 117, 118, 127, 130, 137, 143, 147, 151, 155, 161, 214, 216, 217, 220, 230, 236, 245, 248, 290, 294, 319, 329, 344, 344, 357, 358], "ζ = 1/3*": [-38, -38, 82, 82, 94, 94, 95, 97, 104, 104, 114, 114, 137, 137, 141, 143, 147, 147, 148, 152, 160, 160, 170, 170, 185, 185, 208, 208, 215, 220, 222, 225, 225, 227, 268, 268, 310, 310, 336, 336, 354, 355], "ζ = 1/2": [-41, -30, 56, 57, 77, 84, 89, 89, 96, 101, 112, 116, 117, 119, 120, 122, 125, 144, 150, 155, 165, 175, 178, 183, 183, 185, 208, 208, 212, 212, 216, 228, 231, 245, 276, 277, 312, 313, 341, 341, 350, 351]}, "(0, 0, ζ)": {"ζ = 0": [0, 0, 0, 33, 33, 42, 42, 50, 50, 63, 66, 69, 95, 95, 100, 100, 101, 113, 113, 114, 114, 142, 147, 170, 183, 186, 216, 216, 219, 219, 220, 220, 223, 223, 316, 318, 345, 345, 345, 345, 358, 359], "ζ = 1/4*": [11, 11, 19, 29, 29, 45, 45, 49, 49, 54, 68, 69, 96, 96, 99, 99, 107, 113, 113, 114, 114, 132, 155, 168, 184, 186, 216, 216, 218, 218, 221, 221, 222, 222, 317, 318, 345, 345, 345, 345, 358, 359], "ζ = 1/2": [20, 20, 20, 20, 38, 38, 48, 48, 48, 48, 69, 69, 97, 97, 97, 97, 114, 114, 114, 114, 120, 120, 162, 162, 185, 185, 217, 217, 217, 217, 222, 222, 222, 222, 317, 317, 345, 345, 345, 345, 358, 358]}}, "density_of_states": {"bin_width_cm-1": 20, "percent_of_modes": [0, 1, 3, 6, 10, 10, 9, 10, 7, 1, 10, 7, 3, 3, 2, 4, 2, 9], "percent_imaginary": 4.6}, "mean_frequency_cm-1": null, "zero_point_energy_meV_per_atom": null, "vibrational_entropy_J_per_K_mol_atoms": null, "isochoric_heat_capacity_J_per_K_mol_atoms": null}, "ground_state": {"method": "r²SCAN+rVV10", "program": "our DFT code", "energy_above_hull_meV_per_atom": 19, "magnetic_order": "none"}, "notes_on_the_results": {"notes": ["There are imaginary modes at 3 of the 4 wavevectors that were calculated. The lowest calculated mode is 43i cm⁻¹ at Γ. It has 86% of its kinetic energy on Mg and 14% on As, and moves the atoms mostly along c. Mg moves furthest. So the crystal would distort at 0 K, unless zero-point motion prevents it. Heat can make such a structure stable, which harmonic phonons can't show.", "The sums over the modes don't count as values, since they need every mode to be real. With every imaginary mode, which is 4.6% of all, taken as a real one of the same size, the sums over the zone give a mean frequency of 174 cm⁻¹, a zero-point energy of 32.3 meV per atom, and at 298 K an entropy of 34.2 and a heat capacity of 23.2 J/(K·mol of atoms). The lowest gap in the spectrum runs from 186 to 208 cm⁻¹.", "The remaining notes are on the crystal's structure and ground state.", "At its size, the gap in r²SCAN+rVV10 is typically 20 to 40% too narrow, by our tests, and can be under half the real one."]}, "run_times": {"this_property": ["Our DFT code, r²SCAN+rVV10 single point (14 atoms, 96 k-points): 16 s on 4 vCPUs (AMD EPYC).", "Our DFT code, r²SCAN+rVV10 single point, 29 runs: from 13 s (14 atoms, 96 k-points) to 43 s (28 atoms, 48 k-points) on 16 vCPUs (AMD EPYC), summing to 14 min.", "Our DFT code, r²SCAN DFPT permittivity and Born charges with their ground state (14 atoms, 72 k-points, 200-point k-mesh for the density and further k-points of its own for the field's response): 7.1 min on 4 vCPUs (Intel Xeon).", "phonopy, phonon spectrum and thermal properties from given force constants (14 atoms): 3 s on 4 vCPUs (AMD EPYC).", "phonopy, phonon density of states from given force constants (14 atoms): 2 s on 4 vCPUs (AMD EPYC).", "phonopy, phonon dispersion from given force constants (14 atoms): 2 s on 4 vCPUs (AMD EPYC).", "Together these used 4.2 vCPU-hours."]}}